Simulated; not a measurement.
{"formula": "LaCo3", "space_group": "R-3m", "property": "band gap", "method": {"name": "HSE06, without phonons or spin–orbit coupling", "program": "dft", "known_error": "In our tests HSE06 closed several narrow gaps, of up to 0.3 eV, and an optical one of 0.75 eV. A zero can also be false where the real crystal has a lower symmetry."}, "notes": ["The remaining notes are on the crystal's structure and ground state.", "r²SCAN can give a metal moments that are too large, or that the real one lacks, and can choose the wrong order."], "caution": "The crystal's structure or ground state is in some doubt; see the notes after the results.", "structure": {"cell": {"a": 4.073, "c": 15.129}, "sites": [["La", "3a", 0, 0, 0], ["Co", "3b", 0, 0, 0.5], ["Co", "6c", 0, 0, 0.1865]], "relaxed_in": "r²SCAN", "starting_structure": "a calculated one from the Alexandria database"}, "values": {"band_gap_eV": 0.0}, "ground_state": {"method": "r²SCAN", "program": "dft", "energy_above_hull_meV_per_atom": 0, "band_gap_eV": 0.0, "magnetic_order": "antiferromagnetic"}, "notes_on_the_results": {"notes": ["The remaining notes are on the crystal's structure and ground state.", "Learned potentials relaxed some other structures of this formula and put them higher, and DFT didn't calculate them, so one may still be lower."]}, "run_times": {"this_property": ["HSE06 single point with band energies (8 atoms, 98 k-points, bands at 8 k-points, spin-polarised): 59 s on 16 vCPUs (AMD EPYC).", "HSE06 single point (8 atoms, 98 k-points, spin-polarised): 22 s on 16 vCPUs (AMD EPYC).", "Together these used 22 vCPU-minutes."]}}